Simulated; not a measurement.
{"formula": "NaAlP", "space_group": "C2/m", "property": "Bader charges", "method": {"name": "r²SCAN, with Bader's analysis of the density", "program": "our DFT code", "known_error": "In our tests on over 100 crystals, our DFT code's and VASP's mean charges of an element differed by 0.01 e in the median, and by about 0.3 e at most, in perchlorates, where our DFT code's match a calculation with all the electrons."}, "notes": ["A Bader charge is not an oxidation state: in a salt it's usually smaller, and in an alloy it also counts how the atoms share the space.", "Our own script averages the atoms' charges, and gives any maximum of the density on a bond between two like atoms of a non-metal or metalloid to those atoms."], "values": {"mean_charges_e": {"Na": 0.83, "Al": 1.43, "P": -2.26}, "mean_basin_volumes_Å3": {"Na": 10.2, "Al": 12.9, "P": 41.5}}, "structure": {"cell": {"a": 9.658, "b": 3.863, "c": 7.054, "beta": 100.74}, "sites": [["Na", "4i", 0.1238, 0, 0.345], ["Al", "4i", 0.3746, 0, 0.0499], ["P", "4i", 0.1792, 0, 0.7698]], "relaxed_in": "r²SCAN", "starting_structure": "a calculated one from the Alexandria database"}, "ground_state": {"method": "r²SCAN", "program": "our DFT code", "energy_above_hull_meV_per_atom": 12, "magnetic_order": "none"}, "notes_on_the_results": {"notes": ["The remaining notes are on the crystal's structure and ground state.", "At its size, the gap in r²SCAN is typically 20 to 40% too narrow, by our tests, and can be under half the real one."]}, "run_times": {"this_property": ["Our DFT code, r²SCAN single point with Bader charges (6 atoms, 300 k-points): 9 s on 4 vCPUs (Intel Xeon)."]}}